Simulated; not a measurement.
{"formula": "Ta4AlC3", "space_group": "P6_3/mmc", "property": "relaxed structure and ground state", "method": {"name": "rVV10", "program": "VASP 6.6.1", "in_general": "The crystal is relaxed with density functional theory in VASP, a plane-wave PAW code, using rVV10, a nonlocal van der Waals functional, with spin. DFT starts from a learned potential's guess (PET-MAD or PET-OMat) where that lies near the starting structure, and from the starting structure too where the guess goes far. A few collinear magnetic orders are tried wherever a moment survives, and the relaxation keeps the starting symmetry unless such an order lowers it. All this is at 0 K, for perfectly ordered crystals, without zero-point energy, spin–orbit coupling or a Hubbard U. VASP gives the energies, forces and stresses, and our own optimiser moves the atoms and the cell, with the stress corrected for the finite cutoff.", "caveats": ["Two forms have this group. This is α, of the Ti₄AlN₃ type, and β is calculated apart."]}, "values": {"volume_Å3_per_atom": 13.13, "density_g_per_cm3": 12.44, "formation_energy_eV_per_atom": -0.496, "band_gap_eV": 0.0, "magnetic_order": "none"}, "structure": {"cell": {"a": 3.156, "c": 24.352}, "sites": [["Ta", "4e", 0, 0, 0.1579], ["Ta", "4f", "1/3", "2/3", 0.0554], ["Al", "2c", "1/3", "2/3", 0.25], ["C", "2a", 0, 0, 0], ["C", "4f", "1/3", "2/3", 0.6082]], "relaxed_in": "rVV10", "starting_structure": "a measured one from the Crystallography Open Database", "before_relaxation": {"space_group": "P6_3/mmc", "cell": {"a": 3.112, "c": 24.111}, "sites": [["Ta", "4e", 0, 0, 0.158], ["Ta", "4f", "1/3", "2/3", 0.0548], ["Al", "2c", "1/3", "2/3", 0.25], ["C", "2a", 0, 0, 0], ["C", "4f", "1/3", "2/3", 0.6079]]}}, "measured": ["Measured at an unlisted temperature: a = 3.112 Å and c = 24.111 Å (Etzkorn et al., Inorganic Chemistry, 2007; COD 4307746). The relaxed volume is 3.9% larger. In the measured cell, the relaxed fractional coordinates put every atom within 0.02 Å of its measured place."], "notes_on_the_results": {"notes": ["Relaxed Ta₄AlC₃: space group P6_3/mmc, 16 atoms in the primitive cell, 13.13 Å³ per atom, 12.44 g/cm³", "Neighbours: Ta1 has 3 C at 2.19 Å, 3 Al at 2.89 Å and 9 Ta (3 at 3.09 and 6 at 3.16 Å). Ta2 has 6 C (3 at 2.23 and 3 at 2.27 Å) and 12 Ta (3 at 3.09, 6 at 3.16 and 3 at 3.25 Å) [TaC₆ octahedron]. Al has 6 Ta at 2.89 Å and 6 Al at 3.16 Å [anticuboctahedron]. C1 has 6 Ta at 2.27 Å. C2 has 6 Ta (3 at 2.19 and 3 at 2.23 Å).", "Formation energy: −0.496 eV per atom, from bcc Ta (space group Im-3m), fcc Al (space group Fm-3m) and graphite (space group P6_3/mmc).", "Magnetism: no moments. No lower state came from starting with parallel spins.", "Band gap (rVV10): none, so it is a metal. The density of states at the Fermi level, averaged over about 0.1 eV, is 0.37 per eV per atom."]}, "run_times": {"this_calculation": ["VASP, rVV10 single point, 4 runs (16 atoms): from 28 s (200 k-points, light settings) to 2.1 min (338 k-points) on 32 vCPUs, summing to 5.1 min.", "The learned potential PET-OMat, finite-difference Hessian to precondition DFT's relaxation, 2 runs (16 atoms): 9 s each on 4 vCPUs (Intel Xeon).", "VASP, rVV10 relaxation, 2 runs (16 atoms): 3.8 min (200 k-points, 4 steps) and 5.8 min (338 k-points, 3 steps) on 32 vCPUs.", "VASP, rVV10 single point with band energies (16 atoms, 294 k-points, bands at 90 k-points): 3.0 min on 32 vCPUs (Intel Xeon).", "Together these used 9.5 vCPU-hours."]}}